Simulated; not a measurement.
{"formula": "NiS", "space_group": "P6_3/m", "property": "relaxed structure and formation energy", "method": {"name": "r²SCAN", "program": "dft", "known_error": "On compounds other than oxides and halides in our tests, it missed measured formation enthalpies by 0.06 eV per atom and volumes by 1.6% on average. Its competing phases and elements may have used any of our builds. Put on one zero, their energies agreed within 0.13 meV per atom in nine of ten, but about one magnetic run in fifty ended in another state."}, "notes": ["A learned potential took the relaxation's first steps, and DFT finished it. No distortion of lower symmetry was looked for, except any that an order of spins or orbitals brings, so the crystal may be unstable against one.", "The hull is built from a list of measured and predicted phases of these elements, in the same method. Most of those were relaxed by a learned potential and then loosely by DFT, which in a few left the potential's cell as it was.", "In our tests the cohesive energies of 22 transition metals missed by 0.4 eV per atom on average, and a compound carries its elements' errors in proportion.", "The states at the Fermi level are averaged over about 0.1 eV.", "The formation energy is relative to ferromagnetic fcc Ni and orthorhombic S₈."], "structure": {"cell": {"a": 8.347, "c": 3.616}, "sites": [["Ni", "6h", 0.0465, 0.423, 0.25], ["S", "6h", 0.1126, 0.7084, 0.25]], "relaxed_in": "r²SCAN", "before_relaxation": {"source": "a calculated one from the Alexandria database", "space_group": "P6_3/m", "cell": {"a": 8.44, "c": 3.632}, "sites": [["Ni", "6h", 0.0471, 0.4232, 0.25], ["S", "6h", 0.1126, 0.7081, 0.25]]}}, "values": {"formation_energy_eV_per_atom": -0.432, "energy_above_hull_meV_per_atom": 54, "cohesive_energy_eV_per_atom": 4.24, "band_gap_eV": 0.0, "states_at_fermi_level_per_eV_per_atom": 0.49, "unenhanced_sommerfeld_coefficient_mJ_per_K2_per_mol_of_atoms": 1.16, "density_g_per_cm3": 4.14, "volume_Å3_per_atom": 18.18, "magnetic_order": "none", "dimensions_of_bonding": 3, "is_polar": false, "nearest_neighbours_Å": {"Ni–S": 2.13}, "neighbours": {"Ni": "4 S (1 at 2.13, 1 at 2.16 and 2 at 2.19 Å) and 2 Ni at 2.55 Å [NiS₄ tetrahedron]", "S": "4 Ni (1 at 2.13, 1 at 2.16 and 2 at 2.19 Å)"}, "lowest_mixture_of_other_formulas": [{"formula": "Ni3S4", "space_group": "Fd-3m", "share_of_atoms": 0.583, "formation_energy_eV_per_atom": -0.484, "structure_is_from": "the Materials Project"}, {"formula": "Ni3S2", "space_group": "R32", "share_of_atoms": 0.417, "formation_energy_eV_per_atom": -0.432, "structure_is_from": "the Materials Project"}], "energy_above_that_mixture_meV_per_atom": 30}, "measured": ["Measured on NiS (nickel arsenide structure, P63/mmc): Sommerfeld coefficient 3.56 mJ/(K²·mol of atoms) (metallic phase stabilised by non-stoichiometry).", "Measured on NiS (NiAs type, P63/mmc): Sommerfeld coefficient 3 mJ/(K²·mol of atoms) (approximate, metallic high-temperature or high-pressure phase).", "Measured on NiS (hexagonal NiAs-type, low-temperature phase, P63/mmc): band gap 0.15 eV (single crystal, optical reflectivity).", "Measured on NiS (phase not stated): cohesive energy 797 kJ/mol (heats of formation).", "Measured on NiS (phase not stated): cohesive energy 189 kcal/mol.", "Measured on NiS (millerite, R3m): cohesive energy 4.12 eV per atom.", "Measured on NiS (millerite, R3m): density 5.36 g/cm³.", "Measured on NiS (millerite, R3m): density 5.5 g/cm³ (specific gravity).", "Measured on NiS (rhombohedral, R3m): density 5.5 g/cm³.", "Measured on NiS (α): formation enthalpy -82 kJ/mol.", "Measured on NiS (R3m): volume 13.96 Å³/atom (diffraction).", "Measured on NiS (R3m): volume 14.02 Å³/atom (diffraction)."], "notes_on_the_results": {"notes": ["Through its 4 S, Ni shares edges with 2 Ni, and corners with 8 Ni (Ni–S–Ni 112 to 129°).", "The crystal lies 54 meV per atom above another structure of this formula, a measured one (COD 9009240) in space group P6_3/mmc. That structure has a formation energy of −0.486 eV per atom and 14.0 Å³ per atom, and is listed with 24 atoms in its primitive cell. On its own mesh of k-points, that structure's gap is 0.7 eV in r²SCAN (a full calculation may find another magnetic order, and a gap that differs by about 1 eV).", "No lower state came from starting with parallel or opposed spins."]}, "run_times": {"relaxation_and_ground_state": ["The learned potential PET-OMat, first guess at the structure, which DFT may not use (12 atoms): 11 s on 4 vCPUs (AMD EPYC).", "r²SCAN single point, 5 runs (12 atoms): from 9 s (300 k-points, light settings) to 24 s (504 k-points) on 4 vCPUs (AMD EPYC), summing to 77 s.", "r²SCAN single point, 8 runs (spin-polarised, light settings): from 7 s (12 atoms, 275 k-points) to 51 s (24 atoms, 216 k-points) on 16 vCPUs (AMD EPYC), summing to 2.2 min.", "r²SCAN relaxation, 2 runs (12 atoms): 9 s (275 k-points, 5 steps) and 10 s (504 k-points, 4 steps) on 16 vCPUs (AMD EPYC).", "r²SCAN single point with band energies (12 atoms, 275 k-points, bands at 132 k-points): 12 s on 16 vCPUs (AMD EPYC).", "Together these used 50 vCPU-minutes."]}}